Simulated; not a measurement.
{"formula": "Ca4FeO5", "space_group": "C2/m", "property": "orbital make-up of the electronic states", "method": {"name": "r²SCAN+U (U = 2.5 eV on Fe), with Löwdin's projections of the states", "program": "our DFT code", "known_error": "In our tests on eleven compounds of Cr to Ni, VASP's U, which acts on other orbitals than our DFT code's, gave the d states 1 to 9 points more of the valence edge, in one made the lowest empty state another band's, and moved the d states' centre up by up to 0.4 eV and the anion's p down by up to 0.6 in the five where those were compared, while another choice of orbitals often changes a share by 10 to 60% of itself."}, "notes": ["Our DFT code projects the states on free atoms' orbitals, made orthogonal by Löwdin's method, and our own script averages over energy, so counts and shares are approximate.", "A shell's centre is the mean energy of the middle 80% of its filled states, over all its element's atoms, and its marks are the means around their 10% and 90% points. Its count includes its share of the bonds, so a formally empty shell has one too.", "What a shell has below the lowest energy that is counted, as in the 2s bands of N, O and F, is left out, so its count can be short.", "Energies are from the valence-band top, and states are counted down to −12 eV. A shell may have gaps between its marks, so its centre is a mean and needn't be a level. Weight in a distant band can pull a mark far out, and the centre too.", "The U lowers the filled states of the shell that it acts on and raises the empty ones, so these figures depend on its size.", "The shares of the highest filled and the lowest empty state are means over any states that are degenerate with them. Those within 0.3 eV can differ, since a flatter band nearby can outweigh that state.", "The rest of the states lies in shells that aren't named, such as most elements' outer s, or in no orbital, as between the atoms. Most metals' empty p shells aren't projected on, so their neighbours' counts and shares take in part of that weight.", "The empty d shell of Ca is projected on for the shares, and not for the counts.", "The d shell of Ca is wide enough to take in part of the neighbours' states, so its weight in the filled states can be too high.", "The remaining notes are on the crystal's structure and ground state.", "In our tests on oxides, the gap in r²SCAN with a U missed measured ones by 0.5 eV on average, and was about as often too wide as too narrow.", "r²SCAN+U can choose the wrong magnetic order, or give one to a crystal that really has none.", "With a U, an order of the d orbitals can distort a crystal far more than it really does."], "caution": "The crystal's structure or ground state is in some doubt; see the notes after the results.", "values": {"filled_shells": {"Fe 3d": {"electrons_per_atom": 6.2, "centre_eV": -3.36, "lower_mark_eV": -5.0, "upper_mark_eV": -0.3}, "O 2p": {"electrons_per_atom": 5.4, "centre_eV": -2.48, "lower_mark_eV": -3.8, "upper_mark_eV": -1.5}}, "shares_within_0.3_eV_of_the_valence_band_top_percent": {"Fe 3d": 84, "O 2p": 14, "Ca 3d": 2, "the rest": 1}, "shares_within_0.3_eV_of_the_conduction_band_bottom_percent": {"Fe 3d": 52, "Ca 3d": 44, "O 2p": 3, "the rest": 2}, "shares_of_the_highest_filled_state_percent": {"Fe 3d": 84, "O 2p": 14, "Ca 3d": 1, "the rest": 1}, "shares_of_the_lowest_empty_state_percent": {"Ca 3d": 55, "Fe 3d": 42, "O 2p": 2, "the rest": 2}}, "structure": {"cell": {"a": 10.411, "b": 4.744, "c": 7.349, "beta": 134.12}, "sites": [["Ca", "4i", 0.2062, 0, 0.6062], ["Ca", "4i", 0.4005, 0, 0.1975], ["Fe", "2a", 0, 0, 0], ["O", "2b", 0, 0.5, 0], ["O", "4i", 0.0908, 0, 0.8128], ["O", "4i", 0.299, 0, 0.3966]], "relaxed_in": "r²SCAN+U (U = 2.5 eV on Fe)", "starting_structure": "a calculated one from the Alexandria database"}, "ground_state": {"method": "r²SCAN+U", "program": "our DFT code", "energy_above_hull_meV_per_atom": 36, "magnetic_order": "antiferromagnetic"}, "notes_on_the_results": {"notes": ["The remaining notes are on the crystal's structure and ground state.", "The crystal's relaxation began in space group I4 with 10 atoms in the primitive cell, and didn't keep that symmetry.", "The lowest calculated mixture of competing phases rests on the fitted energy of Fe, with which that metal's compounds are usually off by 0.1 eV for each of its atoms, and seldom by over 0.3. Alloys and other metal-rich compounds of Fe are left out in r²SCAN+U, and one of them might lower the mixture.", "The electrons with a U may settle in several states, and this is the lowest that a search found in this cell."]}, "run_times": {"this_property": ["Our DFT code, r²SCAN+U single point with density of states, 2 runs (40 atoms, 4×4×4 k-mesh, 8×8×8 k-mesh for the density of states, spin-polarised): 9.2 to 10 min each on 16 vCPUs (Intel Xeon).", "Of these, the runs added for the analysis of the shells (methods run: r²SCAN+U) used 2.5 vCPU-hours.", "Of these, the runs added for the analysis of the band edges (methods run: r²SCAN+U) used 2.7 vCPU-hours.", "A calculation may also rest on runs that weren't added for it."]}}